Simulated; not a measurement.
{"formula": "Ho6MnBi2", "space_group": "P-62m", "property": "Bader charges", "method": {"name": "r²SCAN+rVV10, with Bader's analysis of the density", "program": "our DFT code", "known_error": "In our tests on ten compounds of lanthanides with 4f in the core, our DFT code's charge on the lanthanide was 0.03 to 0.08 e higher than VASP's, and no other element's differed by more."}, "notes": ["Sites are numbered by element in the order of the structure's list, and are given only where an element's atoms differ by 0.05 e or more.", "A Bader charge is not an oxidation state: in a salt it's usually smaller, and in an alloy it also counts how the atoms share the space.", "Our own script averages the atoms' charges, and gives any maximum of the density on a bond between two like atoms of a non-metal or metalloid to those atoms.", "Electrons between the atoms, as in an electride, count as an atom's unless the density has a maximum there.", "The values leave out spin–orbit coupling.", "The remaining notes are on the crystal's structure and ground state.", "Ho is calculated as trivalent, with its 4f electrons held in the core, so their moment and levels are left out. Its PAW file is pslibrary's, regenerated with an added f projector that was set by agreement with VASP.", "The ground state's values with spin–orbit coupling are our DFT code's without it, plus the changes that VASP finds in r²SCAN, since our DFT code can't add it with our PAW files that hold 4f electrons in the core.", "r²SCAN+rVV10 can give a metal moments that are too large, or that the real one lacks, and can choose the wrong order."], "values": {"mean_charges_e": {"Ho": 1.05, "Mn": -2.4, "Bi": -1.95}, "charges_of_unlike_sites_e": {"Ho1": 1.16, "Ho2": 0.94}, "mean_basin_volumes_Å3": {"Ho": 21.9, "Mn": 34.0, "Bi": 41.8}}, "structure": {"cell": {"a": 8.156, "c": 4.329}, "sites": [["Ho", "3f", 0.3993, 0, 0], ["Ho", "3g", 0.763, 0, 0.5], ["Mn", "1a", 0, 0, 0], ["Bi", "2d", "1/3", "2/3", 0.5]], "relaxed_in": "r²SCAN+rVV10", "starting_structure": "a calculated one from the Materials Project"}, "ground_state": {"method": "r²SCAN+rVV10", "program": "our DFT code", "energy_above_hull_meV_per_atom": 0, "magnetic_order_without_4f_moments": "ferrimagnetic"}, "run_times": {"this_property": ["Our DFT code, r²SCAN+rVV10 single point with Bader charges (9 atoms, 432 k-points, spin-polarised): 57 s on 16 vCPUs (AMD EPYC)."]}}